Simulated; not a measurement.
{"formula": "Sc3RuGa3", "space_group": "C2/m", "property": "electric field gradients and quadrupole couplings", "method": {"name": "r²SCAN", "program": "dft", "known_error": "In our tests on 74 crystals, 83 quadrupole couplings of various elements lay typically 10% from the measured ones, and within 25% four times in five, though small ones can be far off."}, "notes": ["The gradients are for atoms at rest. Vzz is the tensor's principal value of largest size. A coupling is the size of eQVzz/h, for the isotope's tabulated quadrupole moment Q (Stone, IAEA, INDC(NDS)-0833, 2021). A site's number counts its element's sites in the structure's order."], "caution": "Some of these results are doubtful; see the notes after them.", "structure": {"cell": {"a": 10.466, "b": 3.667, "c": 14.262, "beta": 107.05}, "sites": [["Sc", "4i", 0.0258, 0, 0.3793], ["Sc", "4i", 0.117, 0, 0.9235], ["Sc", "4i", 0.2377, 0, 0.2393], ["Ru", "4i", 0.2747, 0, 0.6228], ["Ga", "4i", 0.3644, 0, 0.4666], ["Ga", "4i", 0.3925, 0, 0.9258], ["Ga", "4i", 0.4838, 0, 0.7758]], "relaxed_in": "r²SCAN", "starting_structure": "a calculated one from the Alexandria database"}, "values": {"sites": {"Sc1": {"Vzz_1e21_V_per_m2": 2.64, "asymmetry": 0.81, "isotope": "45Sc", "quadrupole_coupling_size_MHz": 14.0, "highest_NQR_line_MHz": 2.79}, "Sc2": {"Vzz_1e21_V_per_m2": 0.81, "asymmetry": 0.74, "isotope": "45Sc", "quadrupole_coupling_size_MHz": 4.32, "highest_NQR_line_MHz": 0.871}, "Sc3": {"Vzz_1e21_V_per_m2": 1.27, "asymmetry": 0.84, "isotope": "45Sc", "quadrupole_coupling_size_MHz": 6.76, "highest_NQR_line_MHz": 1.34}, "Ru": {"Vzz_1e21_V_per_m2": -8.39, "asymmetry": 0.8, "isotope": "101Ru", "quadrupole_coupling_size_MHz": 93.3, "highest_NQR_line_MHz": 25.5}, "Ga1": {"Vzz_1e21_V_per_m2": 4.94, "asymmetry": 0.26, "Vzz_axis": "at 71° to its shortest bond (to Ru)", "isotope": "69Ga", "quadrupole_coupling_size_MHz": 20.4, "highest_NQR_line_MHz": 10.3}, "Ga2": {"Vzz_1e21_V_per_m2": -4.69, "asymmetry": 0.95, "Vzz_axis": "at 28° to its shortest bond (to Ga)", "isotope": "69Ga", "quadrupole_coupling_size_MHz": 19.4, "highest_NQR_line_MHz": 11.1}, "Ga3": {"Vzz_1e21_V_per_m2": -8.17, "asymmetry": 0.34, "Vzz_axis": "towards a neighbouring Ru", "isotope": "69Ga", "quadrupole_coupling_size_MHz": 33.8, "highest_NQR_line_MHz": 17.2}}}, "ground_state": {"method": "r²SCAN", "program": "dft", "energy_above_hull_meV_per_atom": 69, "magnetic_order": "none"}, "notes_on_the_results": {"notes": ["By Löwdin's projections, Ga1's p orbital along the axis of Vzz holds 0.75 electrons, and the two across it 0.84 each on average; Ga2's p orbital along the axis of Vzz holds 0.95 electrons, and the two across it 0.84 each on average; Ga3's p orbital along the axis of Vzz holds 1.00 electrons, and the two across it 0.84 each on average. These counts move charge from anions to cations, so they compare only between sites with like neighbours, and to about 0.03 electron. In our tests an imbalance of under 0.2 electron followed the gradient poorly.", "At Sc1, Sc2, Sc3 and Ru, a coarser mesh of k-points may change the gradient by up to a quarter, or by 0.04 × 10²¹ V/m² where it is small.", "Where the asymmetry is near 1, Vzz's sign and axis say little.", "The remaining notes are on the crystal's structure and ground state.", "Started from a learned potential's guess instead, DFT relaxes the crystal into another form, with space group C2/m and 18.82 Å³ per atom, which is 3 meV per atom lower."]}, "run_times": {"this_property": ["r²SCAN single point with electric field gradients, 2 runs (14 atoms): 11 s (405 k-points) and 19 s (800 k-points) on 16 vCPUs (AMD EPYC).", "r²SCAN single point (14 atoms, 405 k-points): 22 s on 16 vCPUs (AMD EPYC).", "Together these used 14 vCPU-minutes."]}}